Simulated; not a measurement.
{"formula": "C8H2O3Cl2", "space_group": "C2/c", "property": "refractive index and optical absorption", "method": {"name": "r²SCAN+rVV10 by independent particles, moved to HSE06's gap, without excitons, local fields, phonons or spin–orbit coupling", "program": "dft", "known_error": "In our tests on three crystals of molecules or rare-gas atoms the refractive index was 6 to 9% too high, partly because their relaxed cells are denser than the measured ones."}, "notes": ["Local fields, which are strong in a molecule or a molecular ion, would lower the index most along its bonds, and can halve the birefringence, though they hardly changed a carbonate's.", "The onsets rest on HSE06's gap, which is too narrow in such crystals, and leave out excitons, which lower a real edge and so take back much of that error, or reverse it. In our two tests, that gap lay 0.3 and 0.4 eV above the measured edge of absorption.", "The remaining notes are on the crystal's structure and ground state.", "In a crystal of molecules, the gap in r²SCAN+rVV10 was typically 35 to 45% narrower than by G₀W₀ in our tests."], "values": {"refractive_index_at_long_wavelengths": 1.89, "electronic_permittivity": 3.58, "refractive_index_at_589_nm": 1.97, "refractive_index_at_589_nm_by_polarisation": {"at 28° from c": 1.53, "at 29° from a": 2.11, "along b": 2.22}, "birefringence_at_long_wavelengths": 0.585, "birefringence_at_589_nm": 0.689, "abbe_number": 13, "onset_of_direct_absorption_at_1_per_μm_eV": 3.51, "onset_above_band_gap_eV": 0.0, "onset_of_direct_absorption_at_10_per_μm_eV": 3.79, "direct_absorption_at_589_nm_per_μm": 0, "efficiency_of_an_ideal_solar_cell_0.5_μm_thick_by_direct_absorption_percent": 1.2}, "structure": {"cell": {"a": 11.602, "b": 8.867, "c": 7.182, "beta": 90.82}, "sites": [["C", "8f", 0.0538, 0.2337, 0.2939], ["C", "8f", 0.0557, 0.4998, 0.7908], ["C", "8f", 0.0866, 0.0761, 0.3274], ["C", "8f", 0.1115, 0.3657, 0.3364], ["H", "8f", 0.196, 0.3681, 0.4026], ["O", "4e", 0, -0.0141, 0.25], ["O", "8f", 0.1675, 0.0207, 0.407], ["Cl", "8f", 0.1237, 0.3321, 0.8368]], "relaxed_in": "r²SCAN+rVV10", "starting_structure": "a measured one from the Crystallography Open Database"}, "ground_state": {"method": "r²SCAN+rVV10", "program": "dft", "energy_above_hull_meV_per_atom": 218, "magnetic_order": "none"}, "notes_on_the_results": {"notes": ["Every transition is moved up by 0.77 eV, which makes the least direct gap 3.51 eV, as in HSE06. That is also its band gap.", "The transition across r²SCAN+rVV10's least direct gap, at Γ, is weak: its Kane energy 2|p|²/m is 0.59 eV, as a mean over polarisations. The first transition at that point whose mean Kane energy is 1 eV or more lies 0.48 eV higher.", "Some polarisation reaches 1 per μm at 3.51 eV, and at 4.05 eV all of them do, a spread of 0.54 eV. The first polarisation lies at 37° from a and the last at 20° from c, 74° apart.", "Up to 11 eV, the mean ε₂, smoothed by 0.1 eV, has 7 peaks, of which the lowest in energy and the most prominent are 4.5 at 4.3 eV, 4.7 at 5.0 eV, 2.9 at 5.9 eV and 1.6 at 7.2 eV.", "The remaining notes are on the crystal's structure and ground state.", "Its volume ends 8% smaller than in the measured structure from which it began. The calculation leaves out thermal and zero-point expansion."]}, "run_times": {"this_property": ["HSE06 single point with band energies (30 atoms, 36 k-points, bands at 3 k-points): 34 s on 16 vCPUs (AMD EPYC).", "r²SCAN+rVV10 single point with independent-particle optics (30 atoms, 48 k-points, 12-point k-mesh for the optics, 149 bands, k·p interpolation between the k-points): 20 s on 16 vCPUs (AMD EPYC).", "r²SCAN+rVV10 single point with independent-particle optics (30 atoms, 48 k-points, 1 k-point for the optics, 46 empty bands): 17 s on 16 vCPUs (AMD EPYC).", "Together these used 19 vCPU-minutes."]}}